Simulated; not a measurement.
{"formula": "CsTaB2O6", "space_group": "Pmn2_1", "property": "surface energy and band edges", "of": {"face": "(1 1 0)", "termination": "O (out of BO2), with BO (out of BO2) at 0.66 Å and 2 O at 1.10 Å beneath it as cut"}, "method": {"name": "r²SCAN on a slab, with HSE06 for the band edges that are marked so", "program": "dft", "known_error": "In our tests on ten faces, ionisation energies were on average 0.4 eV off in HSE06 and 0.8 in r²SCAN, and up to 1.1 and 1.7 too low (MgO), and seven faces' affinities 0.3 and 0.4 eV off on average, and up to 0.9 and 1.2; the surface energy is untested."}, "notes": ["The band edges are the crystal's own, and leave out the face's states in the gap.", "The cut isn't flat, but goes round some atoms.", "The cut breaks 11.9 Cs–O (3.13 to 3.60 Å) and 4.8 Ta–O (1.96 to 2.04 Å) bonds per nm², for the two new faces together.", "The slab is bare and stoichiometric. A learned potential (PET-OMat) chose its cut and starting positions, from which r²SCAN relaxed it, with its middle held. A reconstruction may have been missed.", "The values leave out spin–orbit coupling.", "The remaining notes are on the crystal's structure and ground state.", "In a wide-gap oxide of Ti, V, Nb, Ta, Mo or W, the gap in r²SCAN is typically 0 to 15% below the measured edge of absorption, by our tests."], "caution": "Some of these results are doubtful; see the notes after them.", "structure": {"cell": {"a": 7.606, "b": 3.91, "c": 9.834}, "sites": [["Cs", "2a", 0, -0.0164, 0], ["Ta", "2a", 0, 0.5592, 0.3852], ["B", "4b", 0.1626, 0.4938, 0.6741], ["O", "2a", 0, 0.0382, 0.3827], ["O", "2a", 0, 0.4806, 0.7402], ["O", "4b", 0.1756, 0.5334, 0.5378], ["O", "4b", 0.1914, 0.5368, 0.2517]], "relaxed_in": "r²SCAN", "starting_structure": "a measured one from the Crystallography Open Database", "slab": {"atoms": 100, "thickness_A": 17.4, "surface_cell": {"a": 8.55, "b": 9.83, "gamma": 90.0}}}, "values": {"surface_energy_J_per_m2": 0.89, "ionisation_energy_eV": 6.03, "electron_affinity_eV": 2.07, "ionisation_energy_hse06_eV": 6.81, "electron_affinity_hse06_eV": 1.84, "gap_at_face_eV": 3.32, "filled_surface_states_above_valence_top_eV": 0.63, "tensile_surface_stress_averaged_over_directions_N_per_m": -0.3, "outer_atoms_move_out_from_slab_middle_A": {"O": 0.82}}, "ground_state": {"method": "r²SCAN", "program": "dft", "energy_above_hull_meV_per_atom": 0, "magnetic_order": "none"}, "notes_on_the_results": {"notes": ["Relaxing moves Cs atoms by up to 3.1 Å, so the values are of a face that has rearranged, and may no longer end as it was cut.", "The surface stress isn't converged with thickness: a thinner slab gives 0.0 N/m.", "Another cut of this face gives 0.86 J/m²."]}, "run_times": {"this_property": ["The learned potential PET-OMat, first guess at the structure, which DFT may not use (20 atoms): 8 s on 4 vCPUs (Intel Xeon).", "The learned potential PET-OMat, screening and relaxations of candidate slabs, 3 runs (at most 128 atoms): from 6.4 min (1 face) to 16 min (13 faces) on 16 vCPUs (AMD EPYC), summing to 29 min.", "r²SCAN relaxation in a fixed cell (60 atoms, 6 k-points, cell with vacuum, 9 steps): 62 s on 16 vCPUs (AMD EPYC).", "r²SCAN single point, 2 runs: 23 s (20 atoms, 63 k-points) and 81 s (60 atoms, 9 k-points, cell with vacuum) on 4 vCPUs (Intel Xeon).", "r²SCAN relaxation in a fixed cell, 7 runs (cell with vacuum): from 34 s (40 atoms, 10 k-points, 7 steps) to 87 s (100 atoms, 4 k-points, 11 steps) on 16 vCPUs (AMD EPYC), summing to 7.0 min.", "r²SCAN single point, 9 runs (cell with vacuum): from 15 s (40 atoms, 18 k-points) to 42 s (100 atoms, 9 k-points) on 16 vCPUs (AMD EPYC), summing to 4.0 min.", "r²SCAN single point, 4 runs: from 17 s (20 atoms, 72 k-points) to 39 s (60 atoms, 4 k-points, cell with vacuum) on 4 vCPUs (AMD EPYC), summing to 1.8 min.", "r²SCAN single point with band energies, 4 runs (cell with vacuum): from 58 s (60 atoms, 18 k-points, bands at 21 k-points) to 97 s (100 atoms, 9 k-points, bands at 14 k-points) on 16 vCPUs (AMD EPYC), summing to 5.5 min.", "r²SCAN single point with band energies, 2 runs (20 atoms, bands at 1 k-point): 11 s (20 k-points) and 13 s (32 k-points) on 4 vCPUs (AMD EPYC).", "HSE06 single point with band energies (20 atoms, 20 k-points, bands at 3 k-points): 13 s on 16 vCPUs (AMD EPYC 9R45).", "HSE06 single point, 4 runs (cell with vacuum): from 70 s (40 atoms, 8 k-points) to 79 s (60 atoms, 4 k-points) on 16 vCPUs (AMD EPYC), summing to 5.0 min.", "Together these used 14 vCPU-hours.", "These runs were for 4 cuts of its faces together."]}}